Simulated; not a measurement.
{"formula": "ZrTi4Te8", "space_group": "R-3m", "property": "magnetic ground state among collinear orders", "method": {"name": "r²SCAN+rVV10", "program": "dft", "known_error": "On metals with no moment on V to Ni or in an f shell in our tests, it told rightly whether a magnet has a net moment or is an antiferromagnet in 4 of 7, gave moments to 7 of 18 that have no magnetic order, and made weak magnets' moments several times too large. Its competing phases and elements may have used any of our builds. Put on one zero, their energies agreed within 0.13 meV per atom in nine of ten, but about one magnetic run in fifty ended in another state."}, "notes": ["The moments are spins alone, and a site's is that within a sphere whose radius is about 0.4 of its atom's shortest bond.", "A label such as Ti1 counts that element's sites, in the structure's order.", "The values with spin–orbit coupling rest on a further run, with no atom moved and the spins started along c. All the others leave it out.", "The polarisation is averaged over about 0.1 eV.", "r²SCAN+rVV10 can give a metal moments that are too large, or that the real one lacks, and can choose the wrong order."], "caution": "Some of these results are doubtful; see the notes after them.", "structure": {"cell": {"a": 7.811, "c": 19.954}, "sites": [["Zr", "3a", 0, 0, 0], ["Ti", "3b", 0, 0, 0.5], ["Ti", "9d", 0.5, 0, 0.5], ["Te", "6c", 0, 0, 0.2486], ["Te", "18h", 0.1621, 0.8379, 0.5835]], "relaxed_in": "r²SCAN+rVV10", "starting_structure": "a calculated one from the Alexandria database"}, "values": {"magnetic_order": "ferromagnetic", "kind_of_order_is_decided_in_this_method": false, "net_moment_μB_per_formula_unit": 2.85, "magnetisation_T": 0.095, "site_moments_μB": {"Ti1": 0.83, "Ti2": 0.62, "Te1": -0.07, "Te2": -0.04}, "spin_polarisation_at_fermi_level_percent": 37, "with_spin_orbit": {"sizes_of_spin_moments_μB": {"Ti": {"from": 0.59, "to": 0.82}}, "net_spin_moment_μB_per_formula_unit": 2.66}, "without_it_on_the_same_k_points": {"sizes_of_spin_moments_μB": {"Ti": {"from": 0.59, "to": 0.82}}, "net_spin_moment_μB_per_formula_unit": 2.66}, "list_of_orders": [{"order": "parallel spins", "energy_meV_per_magnetic_atom": 0}, {"order": "spins opposed in all of the Ti1–Ti2 pairs at 3.91 Å and all at 7.02 Å", "energy_meV_per_magnetic_atom": 0.5}, {"order": "spins opposed in all of the Ti1–Ti2 pairs at 3.91 Å and none at 7.02 Å", "energy_meV_per_magnetic_atom": 3.2}, {"order": "spins opposed in none of the Ti1–Ti2 pairs at 3.91 Å and all at 7.02 Å", "energy_meV_per_magnetic_atom": 6.7}]}, "ground_state": {"method": "r²SCAN+rVV10", "program": "dft", "energy_above_hull_meV_per_atom": 71}, "notes_on_the_results": {"notes": ["By their coarse meshes of k-points, the list's energies can be several meV off.", "The magnetic order is undecided, since the lowest states are too close to rank with confidence. One of them has a net moment of 1.2 μB per formula unit, and the values are for another.", "This is the lowest state found from 11 collinear starts. The list's distances and energies, per Ti, are from rougher runs with fewer k-points, on the structure relaxed from parallel spins. With the two compared states relaxed and with the full k-points, the best other state lies 2.1 meV per Ti higher. The list leaves out further states, from +7.0 up."]}}